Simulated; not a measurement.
{"formula": "TlPuO", "space_group": "P4/nmm", "property": "band gap", "method": {"name": "HSE06, without phonons or spin–orbit coupling", "program": "dft", "known_error": "In our tests HSE06 left no gap in two magnets that are measured to have one of about 1 eV or more."}, "notes": ["The calculation keeps the crystal's symmetry, so it could miss a gap that needs orbitals or charges to order, or atoms to pair.", "The remaining notes are on the crystal's structure and ground state.", "A partly filled 5f shell has several states in r²SCAN, and a calculation can end in one that is up to 0.1 eV per atom above the lowest, with another gap and another ranking of the magnetic orders. In our tests, r²SCAN's volumes for metals with moments on plutonium ran from 6% too small to 10% too large.", "The ground state's moments on plutonium are the spins alone, without the orbital moments that spin–orbit coupling brings. The real moments on plutonium, and their order, may be quite different, and in many such metals they vanish.", "DFT can miss strong correlation in the 5f bands of plutonium, so the real states at the Fermi level may be quite different.", "Without a U, r²SCAN can turn an insulating oxide or halide with moments into a metal.", "r²SCAN can give a metal moments that are too large, or that the real one lacks, and can choose the wrong order."], "caution": "Some of these results are doubtful; see the notes after them.", "values": {"band_gap_eV": 0.0}, "structure": {"origin_choice": 2, "cell": {"a": 3.957, "c": 8.418}, "sites": [["Tl", "2c", 0.25, 0.25, 0.4008], ["Pu", "2c", 0.25, 0.25, 0.8572], ["O", "2a", 0.75, 0.25, 0]], "relaxed_in": "r²SCAN", "starting_structure": "a guess, made by putting other elements into another crystal's structure, and relaxing or resizing it with learned potentials"}, "ground_state": {"method": "r²SCAN", "program": "dft", "energy_above_hull_meV_per_atom": 1, "band_gap_eV": 0.0, "band_gap_with_spin_orbit_eV": 0.0, "magnetic_order": "ferromagnetic", "kind_of_order_is_decided_in_this_method": false}, "notes_on_the_results": {"notes": ["Neither spin has a gap at the Fermi level in HSE06.", "HSE06's state is the lower of two that were found with the d or f orbitals filled differently, by 33 meV per atom.", "The remaining notes are on the crystal's structure and ground state.", "The magnetic order is undecided, since an order that lay near or below parallel spins in rougher runs has no final run on this structure."]}, "run_times": {"this_property": ["HSE06 single point with band energies, 2 runs (6 atoms, 128 k-points, bands at 8 k-points, spin-polarised): 4.8 to 40 min each on 16 vCPUs (Intel Xeon).", "PBEsol+U single point, 3 runs (6 atoms, 18 k-points, spin-polarised): 10 to 33 s each on 4 vCPUs (Intel Xeon), summing to 74 s.", "PBEsol+U search for the lowest filling of the orbitals (6 atoms, 18 k-points, spin-polarised, light settings): 4.1 min on 4 vCPUs (Intel Xeon).", "HSE06 single point with band energies, with its SCF unconverged, 2 runs (6 atoms, 128 k-points, bands at 8 k-points, spin-polarised): 2.4 to 2.7 min each on 16 vCPUs (Intel Xeon).", "Together these used 14 vCPU-hours."]}}